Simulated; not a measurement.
{"step": "cyclo[C(CH2CH3)(SiCl3)CHCHCHCH]* → (EtCp)* + SiCl3*", "abbreviations": {"EtCp": "ethylcyclopentadienyl, C7H9"}, "face": "NiSi₂(111)", "about": "Part of a network of reactions for the thermal atomic layer deposition of NiSi2 on itself. The slab was cut from the crystal at rev-vdW-DF2's lattice (a = 5.437 Å), and is 10.9 Å thick, with its lowest 50% of atoms held and Si outermost. In rev-vdW-DF2 it had the lowest surface energy of 18 endings of 9 low-index faces that aren't polar, each in its smallest cell, at chemical potentials midway between those of the film's equilibria with its two neighbouring solids. In rev-vdW-DF2's tests of this slab with Cl, CO and an adatom, a finer k-mesh than the energies' moved an energy of adsorption by up to 0.02 eV (2.5%), a wider cell (where the site was the same) by 0.009 eV (1.1%), and more held layers by 0.01 eV (1.2%), where the percentages are of those energies' mean size.", "method": "Plane-wave PAW DFT in our DFT code. rev-vdW-DF2 made the structures and vibrations, from starts that learned potentials proposed, and r²SCAN+rVV10, optB88-vdW and RPBE are single points on those structures. optB88-vdW is close kin to rev-vdW-DF2, so their agreement shows little, and RPBE has no dispersion, so it binds large fragments too weakly. A star marks what is adsorbed. Each fragment is alone in its cell on a clean face, where a film that grows is crowded and rough. Energies are electronic, with no zero-point energy unless they say so. The slab is Ni48Si96, with its lowest 72 atoms held, in a cell of 1.54 nm² by 30 Å, with a dipole correction. Its k-mesh is 2×2 shifted for structures and 2×2 shifted for energies, which are extrapolated from a Gaussian smearing of 0.2 eV. Each energy had a search for lower electronic states. rev-vdW-DF2's also tested for a magnet, and the other methods have spin only where it found one. Wavenumbers are with the slab held still, so by the reduced mass the stretch of a bond to one of its atoms is too low, by up to about half where that atom is much the lighter. Reactants and products are each at their lowest found, and apart, from runs that aren't among those timed here. For a metal complex that any cycle doses, a whole silane, H2, O2, O3 and N2O, that is only among the forms in which it lands from the gas. Free molecules and solids were relaxed in rev-vdW-DF2 too, in cells and meshes of their own, and each method has one cutoff for them and the slab. Atoms count as bonded within 1.22 times the sum of their covalent radii plus 0.1 Å, and hollows of different stacking aren't told apart.", "search": "The learned potential PET-MAD began 18 scans and 40 guesses with the bonds half made, and refined the lowest, which it also tried at 24 other places. Another learned potential climbed from 32 copies of the lowest tops. DFT tried 4 of the lowest paths, and a lower one may exist. Moves between sites and conformers are taken to be faster than the step. One calculator jumped between all these structures, which is the likely cause of any warning on its trajectory's energy.", "known_errors": ["Against 15 barriers of small molecules on Ru, Rh, Ir and NiAl, derived from measurements (three are those of functionals that match molecular beams, one of them RPBE), the mean absolute error was 0.41 eV (46% of the mean size) in rev-vdW-DF2, 0.50 (55%) in r²SCAN+rVV10, 0.35 (39%) in optB88-vdW and 0.16 (18%) in RPBE. On average rev-vdW-DF2 put the 7 from the gas 0.56 eV (77%) too low, the 5 splittings on the surface 0.29 eV (31%) too low and the 3 recombinations 0.28 eV (22%) too high. In rev-vdW-DF2, 29 differences between them of over 0.2 eV (0.87 on average) were 58% off, and 86% had the right sign. So rev-vdW-DF2 missed our pass mark (0.2 eV and 25%, with differences under 50% off and 85% right in sign). RPBE met it. Trends between faces are barely tested. No measured case had a halogen, a precursor or a large ligand, or was on Mo or a silicide.", "A random 162 steps were searched again on PET-MAD alone, about three times as hard and from another seed. In rev-vdW-DF2 its top was over 0.1 eV lower (about 14% of a typical barrier) in 24, and that much higher in 11. Only 10 of the lower ones were converged saddles that lead to the products, and those were at most 0.5 eV lower.", "As a test of the program alone, VASP made r²SCAN+rVV10 single points on the same structures for 1099 steps of smaller fragments without spin. Its barriers differed from our DFT code's by a mean 0.004 eV (0.6% of their mean size), and by at most 0.03."], "outcome": "The top is a saddle that was converged on DFT's forces, with a negative curvature along its mode. DFT relaxations from its two sides gave the structures before and after it. Those could stop at 0.05 eV/Å, so either may be a shelf and no true minimum.", "top_above_the_reactants_eV": {"rev-vdW-DF2": 1.47, "r²SCAN+rVV10": 1.7, "optB88-vdW": 1.43, "RPBE": 1.2, "range": "0.50 eV, 34% of their mean size (0.27 eV without RPBE)"}, "top_above_the_free_molecule_eV": {"rev-vdW-DF2": 0.53, "r²SCAN+rVV10": 0.63, "optB88-vdW": 0.37, "RPBE": 1.6, "range": "1.23 eV, 157% of their mean size (0.26 eV without RPBE)", "signs": "agree"}, "reaction_energy_eV": {"rev-vdW-DF2": -0.88, "r²SCAN+rVV10": -0.92, "optB88-vdW": -0.9, "RPBE": -0.88, "range": "0.04 eV, 4% of their mean size (0.04 eV without RPBE)", "signs": "agree"}, "rates": {"about": "By transition-state theory, at kT/h over the highest in free energy of the top and the two sides, with no tunnelling, diffusion or count of equivalent paths. Where two fragments meet, a constant is per site, and is to be multiplied by both coverages. The adsorbate's atoms vibrate harmonically on a rigid slab, with imaginary modes and those under 50 cm⁻¹ raised to that, which understates the entropy of what is loosely bound.", "°C": [200, 300, 400], "forward": {"rev-vdW-DF2_zero_point_change_to_the_top_eV": -0.08, "rev-vdW-DF2_prefactor_over_the_top_at_300_°C_per_s": "3.9e+14", "log10_rate_constant_per_s": {"rev-vdW-DF2": [-0.3, 2.4, 4.3], "r²SCAN+rVV10": [-2.8, 0.4, 2.6], "optB88-vdW": [0.1, 2.7, 4.6], "RPBE": [2.5, 4.7, 6.3], "range": [5.3, 4.3, 3.7], "range_without_RPBE": [2.9, 2.3, 2.0]}}, "backward": {"rev-vdW-DF2_zero_point_change_to_the_top_eV": -0.05, "rev-vdW-DF2_prefactor_over_the_top_at_300_°C_per_s": "1.7e+13", "log10_rate_constant_per_s": {"rev-vdW-DF2": [-11.3, -7.0, -3.9], "r²SCAN+rVV10": [-14.2, -9.3, -6.0], "optB88-vdW": [-11.2, -6.9, -3.8], "RPBE": [-8.5, -4.7, -2.0], "range": [5.7, 4.6, 4.0], "range_without_RPBE": [3.0, 2.4, 2.2]}}, "from_the_gas": {"about": "Of an ideal gas that is trapped at every collision, and then either leaves or takes this step, on 15 sites a nm².", "collisions_per_site_and_s_at_10_Pa": [5400.0, 4900.0, 4500.0], "log10_chance_per_collision": {"rev-vdW-DF2": [-10.0, -9.0, -8.2], "r²SCAN+rVV10": [-11.1, -9.8, -8.9], "optB88-vdW": [-8.3, -7.6, -7.0], "RPBE": [-21.5, -18.4, -16.2], "range": [13.2, 10.8, 9.2], "range_without_RPBE": [2.8, 2.2, 1.9]}}}, "in_rev-vdW-DF2": {"apart": {"cyclo[C(CH2CH3)(SiCl3)CHCHCHCH]*": "C to 1 Si (×2)", "(EtCp)*": "C to 1 Si", "SiCl3*": "Si to 1 Si"}, "along_the_path": {"before": {"eV_against_the_top_on_the_structures_mesh": -1.03, "parting_C8–Si9_Å": 1.93, "bonded": "C to 1 Si"}, "top": {"eV_against_the_top_on_the_structures_mesh": 0.0, "parting_C8–Si9_Å": 3.15, "bonded": "C to 1 Si"}, "after": {"eV_against_the_top_on_the_structures_mesh": -0.98, "parting_C8–Si9_Å": 5.68, "bonded": "Cl to 1 Si; C to 1 Si"}}, "at_the_top": {"bonds_to_the_slab_Å": {"C19–Si(s)": [1.99]}, "own_bonds_Å": {"C1–C5": 1.52, "C5–C8": 1.49, "Si9–Cl10": 2.11, "Si9–Cl11": 2.1, "Si9–Cl12": 2.14, "C8–C13": 1.39, "C13–C15": 1.43, "C15–C17": 1.38, "C8–C19": 1.5, "C17–C19": 1.47}, "bader_charge_e": -0.69, "bader_charges_e": {"C1": 0.03, "C5": 0.04, "C8": -0.05, "Si9": 1.9, "Cl10": -0.71, "Cl11": -0.7, "Cl12": -0.72, "C13": -0.04, "C15": -0.03, "C17": -0.06, "C19": -0.55}, "work_function_eV": {"clean": 4.74, "with_it": 5.21}, "moment_of_the_cell_μB": 0.72, "largest_move_of_a_slab_atom_Å": 0.09, "wavenumbers_cm-1": "36i 14 16 19 36 39 52 62 81 100 110 127 148 151 201 208 236 256 305 362 420 462 494 549 613 627 725 761 803 826 869 900 946 962 975 1022 1046 1052 1085 1132 1199 1223 1238 1325 1352 1360 1375 1417 1442 1450 1505 2667 2943 2957 2963 3009 3017 3107 3120 3130", "structure_Å": "C1 0.00 0.00 4.05; H2 0.46 1.00 4.04; H3 0.26 -0.49 5.00; H4 -1.09 0.14 4.02; C5 0.49 -0.82 2.87; H6 0.21 -0.27 1.93; H7 1.60 -0.86 2.83; C8 -0.06 -2.20 2.77; Si9 2.03 -3.14 4.93; Cl10 1.95 -5.25 4.91; Cl11 2.61 -2.60 6.87; Cl12 3.73 -2.68 3.71; C13 -1.30 -2.63 3.23; H14 -2.02 -2.01 3.76; C15 -1.45 -4.03 2.97; H16 -2.30 -4.64 3.30; C17 -0.33 -4.49 2.33; H18 -0.10 -5.53 2.08; C19 0.57 -3.36 2.06; H20 1.65 -3.52 2.24; Si(s) 0.62 -3.15 0.08"}}, "notes": ["cyclo[C(CH2CH3)(SiCl3)CHCHCHCH]* is taken as it lands from the gas, with no full bond from its Si to the slab. A form with one may be much lower, and may be the one in which it lands on another face.", "Whatever has over nine atoms other than H is in a wider cell than the rest. Each energy is taken against its own cell's clean slab.", "In RPBE the reactant lies above the free molecule at this structure, so that method's rates here mean little.", "The top's structure and vibrations were found without spin. Its single point has spin, which lowers it by 0.05 eV in rev-vdW-DF2."], "run_times": ["a search for a fragment's poses with the learned potential PET-MAD (164 atoms): 2,012 s on 16 vCPUs (Intel Xeon).", "a search for a step's saddles with the learned potential PET-MAD (164 atoms): 2,456 s on 16 vCPUs (AMD EPYC).", "rev-vdW-DF2 search for a saddle and its ends in our DFT code, with the learned potential PET-MAD choosing the steps, 3 runs (164 atoms): 1,977 to 7,305 s each on 16 vCPUs (AMD EPYC, Intel Xeon).", "rev-vdW-DF2 relaxation of a slab in our DFT code (144 atoms): 56 s on 16 vCPUs (AMD EPYC).", "rev-vdW-DF2 single point on a slab in our DFT code, with a search for lower electronic states, 3 runs (144 to 164 atoms): 43 to 887 s each on 16 vCPUs (AMD EPYC, Intel Xeon).", "r²SCAN+rVV10 single point on a slab in our DFT code, with a search for lower electronic states, 2 runs (144 to 164 atoms): 229 to 600 s each on 16 vCPUs (AMD EPYC).", "optB88-vdW single point on a slab in our DFT code, with a search for lower electronic states, 2 runs (144 to 164 atoms): 49 to 476 s each on 16 vCPUs (AMD EPYC).", "RPBE single point on a slab in our DFT code, with a search for lower electronic states, 2 runs (144 to 164 atoms): 35 to 496 s each on 16 vCPUs (AMD EPYC, Intel Xeon).", "searches for saddles and their ends with a learned potential, and not DFT (164 atoms): 13 s on one shared H100.", "rev-vdW-DF2 force constants of an adsorbate by finite differences in our DFT code, 4 runs (164 atoms): 1,270 to 7,524 s each on 16 vCPUs (Intel Xeon)."]}